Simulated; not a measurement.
{"material": "amorphous Al₀.₈Hf₀.₂O₁.₁₆N₀.₂₉ on GaN", "family": "amorphous insulators on GaN and silicon carbide", "design": {"channel": "GaN", "host": "Al", "guest": "Hf", "share": 0.2, "nitrogen": 0.2}, "what": "one periodic stack of amorphous Al₀.₈Hf₀.₂O₁.₁₆N₀.₂₉ and GaN(0001), with two interfaces", "formula": "Al40Ga120Hf10H18N136O65", "method": "Quenched from the melt with the learned potential PET-MAD, and partly relaxed in r²SCAN with the channel's inner planes held. The barriers use this stack's line-up, HSE06 edges for the channel, and dielectric-dependent PBE0 edges for the vibrating glass. The channel is two mirrored halves, whose backs are capped with hydrogen and face each other across a gap.", "check_against_measurements": {"summary": "Barriers for holes were compared with 18 photoemission values from three groups, mostly of simple oxides on GaN. A change of insulator within one group's values was 0.63 eV off, against 1.03 eV for predicting no change, but among the metal oxides alone it was hardly better than predicting no change. Barriers for electrons failed the same check (1.6 eV off, no better than no change), and oxynitrides, the interface's own dipole and the other properties are unchecked.", "properties": {"barrier for holes": {"bar": "missed, with an error in a change of 0.63 eV, where 0.5 was allowed and predicting no change gives 1.03", "least_change_taken_as_resolved": "0.65 eV"}}, "failed": {"barrier for electrons": "an error in a change of 1.63 eV, against a bar of 0.50 and 1.60 for predicting no change"}}, "known_limit": "Against 12 measured cases on GaN and SiC, ten of this method's conduction edges were within about 0.8 eV, as often high as low. MgO's was about 3 eV too low, and that of an oxide of Al and Ti 1.5 eV too high. So a change in the barrier for electrons between insulators was no better than predicting none.", "caveats": ["By our own rule, a cell is partly crystallised if its cations' strongest Bragg peak is over half a perfect crystal's. Glassy ones have 0.15 to 0.4 of it, and some lie between.", "The hybrid's gaps of these glasses can miss those of real films by about 2 eV either way. Silica's is 9.9 eV against a measured 8.9 (Afanas'ev and Stesmans, 2000), and MgO's barriers on GaN are 2.3 eV for holes and 0.1 for electrons, against a measured 1.2 and 2.8 (Supardan and colleagues, 2019)."], "against_photoemission": "This very pair wasn't compared. In the check's Al₂O₃ on GaN, the insulator's conduction edge over the channel's valence edge is 0.13 eV above the median of 3 series of measurements (whose values span 0.8 eV), and the barrier for holes is within 0.1 eV of the median of 2 series of measurements (whose values span 0.8 eV). Nitrogen moves the valence edge, and this design may miss by another amount.", "quench_ps": 13.8, "partly_crystallised": false, "strongest_bragg_peak_of_the_cations": 0.154, "barriers_ev": {"electrons": 1.605, "holes": 1.059}, "r2scan_gap_at_one_k_point_ev": 1.688, "largest_force_left_ev_angstrom": 0.102, "structure_from_learned_potential": {"lattice_angstrom": [[9.567, 5.524, 0.0], [-9.567, 5.524, 0.0], [0.0, 0.0, 45.057]], "sites_fractional": [["Ga", 0.9963, 0.4987, 0.6198], ["Ga", 0.1694, 0.834, 0.6238], ["Ga", 0.9937, 0.9973, 0.6202], ["Ga", 0.1678, 0.3351, 0.6233], ["Ga", 0.3342, 0.6683, 0.6202], ["Ga", 0.329, 0.167, 0.6251], ["Ga", 0.4977, 0.4985, 0.62], ["Ga", 0.667, 0.8334, 0.6213], ["Ga", 0.5022, 0.0025, 0.6228], ["Ga", 0.6618, 0.3312, 0.6264], ["Ga", 0.8347, 0.6619, 0.6245], ["Ga", 0.831, 0.1685, 0.6235], ["N", 0.1647, 0.6683, 0.6079], ["N", 0.3337, 0.0018, 0.6101], ["N", 0.1645, 0.1661, 0.6086], ["N", 0.3309, 0.4985, 0.6068], ["N", 0.5026, 0.8382, 0.6073], ["N", 0.4968, 0.3289, 0.6089], ["N", 0.669, 0.6663, 0.6091], ["N", 0.8296, 0.0029, 0.6077], ["N", 0.6661, 0.1694, 0.6095], ["N", 0.8261, 0.493, 0.6082], ["N", 0.001, 0.8317, 0.6095], ["N", 0.9992, 0.3311, 0.6086], ["Ga", 0.1665, 0.6674, 0.5647], ["Ga", 0.3334, 0.0005, 0.5658], ["Ga", 0.1674, 0.1674, 0.5653], ["Ga", 0.3325, 0.4992, 0.5643], ["Ga", 0.5007, 0.8346, 0.5645], ["Ga", 0.5, 0.3317, 0.5656], ["Ga", 0.6676, 0.6667, 0.5652], ["Ga", 0.8327, 0.0011, 0.5646], ["Ga", 0.6669, 0.1678, 0.5657], ["Ga", 0.8312, 0.4984, 0.5653], ["Ga", 0.0002, 0.8323, 0.5655], ["Ga", 0.0001, 0.3323, 0.5651], ["N", 0.0, 0.5, 0.5509], ["N", 0.1667, 0.8333, 0.5509], ["N", 0.0, 0.0, 0.5509], ["N", 0.1667, 0.3333, 0.5509], ["N", 0.3333, 0.6667, 0.5509], ["N", 0.3333, 0.1667, 0.5509], ["N", 0.5, 0.5, 0.5509], ["N", 0.6667, 0.8333, 0.5509], ["N", 0.5, 0.0, 0.5509], ["N", 0.6667, 0.3333, 0.5509], ["N", 0.8333, 0.6667, 0.5509], ["N", 0.8333, 0.1667, 0.5509], ["Ga", 0.0, 0.5, 0.5074], ["Ga", 0.1667, 0.8333, 0.5074], ["Ga", 0.0, 0.0, 0.5074], ["Ga", 0.1667, 0.3333, 0.5074], ["Ga", 0.3333, 0.6667, 0.5074], ["Ga", 0.3333, 0.1667, 0.5074], ["Ga", 0.5, 0.5, 0.5074], ["Ga", 0.6667, 0.8333, 0.5074], ["Ga", 0.5, 0.0, 0.5074], ["Ga", 0.6667, 0.3333, 0.5074], ["Ga", 0.8333, 0.6667, 0.5074], ["Ga", 0.8333, 0.1667, 0.5074], ["N", 0.1667, 0.6667, 0.4932], ["N", 0.3333, 1.0, 0.4932], ["N", 0.1667, 0.1667, 0.4932], ["N", 0.3333, 0.5, 0.4932], ["N", 0.5, 0.8333, 0.4932], ["N", 0.5, 0.3333, 0.4932], ["N", 0.6667, 0.6667, 0.4932], ["N", 0.8333, 1.0, 0.4932], ["N", 0.6667, 0.1667, 0.4932], ["N", 0.8333, 0.5, 0.4932], ["N", 0.0, 0.8333, 0.4932], ["N", 1.0, 0.3333, 0.4932], ["Ga", 0.1667, 0.6667, 0.4498], ["Ga", 0.3333, 1.0, 0.4498], ["Ga", 0.1667, 0.1667, 0.4498], ["Ga", 0.3333, 0.5, 0.4498], ["Ga", 0.5, 0.8333, 0.4498], ["Ga", 0.5, 0.3333, 0.4498], ["Ga", 0.6667, 0.6667, 0.4498], ["Ga", 0.8333, 1.0, 0.4498], ["Ga", 0.6667, 0.1667, 0.4498], ["Ga", 0.8333, 0.5, 0.4498], ["Ga", 0.0, 0.8333, 0.4498], ["Ga", 1.0, 0.3333, 0.4498], ["N", 0.0, 0.5, 0.4356], ["N", 0.1667, 0.8333, 0.4356], ["N", 0.0, 0.0, 0.4356], ["N", 0.1667, 0.3333, 0.4356], ["N", 0.3333, 0.6667, 0.4356], ["N", 0.3333, 0.1667, 0.4356], ["N", 0.5, 0.5, 0.4356], ["N", 0.6667, 0.8333, 0.4356], ["N", 0.5, 0.0, 0.4356], ["N", 0.6667, 0.3333, 0.4356], ["N", 0.8333, 0.6667, 0.4356], ["N", 0.8333, 0.1667, 0.4356], ["Ga", 0.0, 0.5, 0.3921], ["Ga", 0.1667, 0.8333, 0.3921], ["Ga", 0.0, 0.0, 0.3921], ["Ga", 0.1667, 0.3333, 0.3921], ["Ga", 0.3333, 0.6667, 0.3921], ["Ga", 0.3333, 0.1667, 0.3921], ["Ga", 0.5, 0.5, 0.3921], ["Ga", 0.6667, 0.8333, 0.3921], ["Ga", 0.5, 0.0, 0.3921], ["Ga", 0.6667, 0.3333, 0.3921], ["Ga", 0.8333, 0.6667, 0.3921], ["Ga", 0.8333, 0.1667, 0.3921], ["N", 0.1667, 0.6667, 0.3779], ["N", 0.3333, 1.0, 0.3779], ["N", 0.1667, 0.1667, 0.3779], ["N", 0.3333, 0.5, 0.3779], ["N", 0.5, 0.8333, 0.3779], ["N", 0.5, 0.3333, 0.3779], ["N", 0.6667, 0.6667, 0.3779], ["N", 0.8333, 1.0, 0.3779], ["N", 0.6667, 0.1667, 0.3779], ["N", 0.8333, 0.5, 0.3779], ["N", 0.0, 0.8333, 0.3779], ["N", 1.0, 0.3333, 0.3779], ["H", 0.3333, 1.0, 0.3553], ["H", 0.1667, 0.1667, 0.3553], ["H", 0.3333, 0.5, 0.3553], ["H", 0.5, 0.8333, 0.3553], ["H", 0.6667, 0.6667, 0.3553], ["H", 0.6667, 0.1667, 0.3553], ["H", 0.8333, 0.5, 0.3553], ["H", 0.0, 0.8333, 0.3553], ["H", 1.0, 0.3333, 0.3553], ["Ga", 0.9945, 0.4914, 0.9995], ["Ga", 0.1709, 0.8325, 0.0028], ["Ga", 0.0034, 0.0029, 0.0005], ["Ga", 0.1614, 0.3345, 0.0013], ["Ga", 0.3328, 0.6692, 0.0027], ["Ga", 0.3303, 0.1726, 0.9935], ["Ga", 0.4925, 0.4996, 0.9992], ["Ga", 0.6628, 0.8342, 0.0016], ["Ga", 0.4953, 0.0024, 0.9973], ["Ga", 0.6615, 0.3384, 0.0001], ["Ga", 0.833, 0.664, 0.0016], ["Ga", 0.8326, 0.1628, 0.004], ["N", 0.16, 0.6601, 0.0147], ["N", 0.3324, 0.0073, 0.013], ["N", 0.1687, 0.1711, 0.0133], ["N", 0.3301, 0.501, 0.015], ["N", 0.496, 0.8383, 0.0154], ["N", 0.4933, 0.3333, 0.0134], ["N", 0.6639, 0.664, 0.013], ["N", 0.8348, 0.9954, 0.0158], ["N", 0.663, 0.1687, 0.0127], ["N", 0.8319, 0.4978, 0.0148], ["N", 0.0005, 0.8325, 0.0144], ["N", 0.9967, 0.3318, 0.0162], ["Ga", 0.1653, 0.6652, 0.0581], ["Ga", 0.3345, 0.0028, 0.0567], ["Ga", 0.1683, 0.1673, 0.0569], ["Ga", 0.3333, 0.4999, 0.058], ["Ga", 0.4995, 0.8349, 0.058], ["Ga", 0.498, 0.3325, 0.0568], ["Ga", 0.6659, 0.6658, 0.0573], ["Ga", 0.8341, 0.9989, 0.0585], ["Ga", 0.6651, 0.1667, 0.0571], ["Ga", 0.8333, 0.4992, 0.0579], ["Ga", 0.0001, 0.8335, 0.0579], ["Ga", 0.0003, 0.3339, 0.0587], ["N", 0.0, 0.5, 0.0718], ["N", 0.1667, 0.8333, 0.0718], ["N", 0.0, 0.0, 0.0718], ["N", 0.1667, 0.3333, 0.0718], ["N", 0.3333, 0.6667, 0.0718], ["N", 0.3333, 0.1667, 0.0718], ["N", 0.5, 0.5, 0.0718], ["N", 0.6667, 0.8333, 0.0718], ["N", 0.5, 0.0, 0.0718], ["N", 0.6667, 0.3333, 0.0718], ["N", 0.8333, 0.6667, 0.0718], ["N", 0.8333, 0.1667, 0.0718], ["Ga", 0.0, 0.5, 0.1153], ["Ga", 0.1667, 0.8333, 0.1153], ["Ga", 0.0, 0.0, 0.1153], ["Ga", 0.1667, 0.3333, 0.1153], ["Ga", 0.3333, 0.6667, 0.1153], ["Ga", 0.3333, 0.1667, 0.1153], ["Ga", 0.5, 0.5, 0.1153], ["Ga", 0.6667, 0.8333, 0.1153], ["Ga", 0.5, 0.0, 0.1153], ["Ga", 0.6667, 0.3333, 0.1153], ["Ga", 0.8333, 0.6667, 0.1153], ["Ga", 0.8333, 0.1667, 0.1153], ["N", 0.1667, 0.6667, 0.1295], ["N", 0.3333, 1.0, 0.1295], ["N", 0.1667, 0.1667, 0.1295], ["N", 0.3333, 0.5, 0.1295], ["N", 0.5, 0.8333, 0.1295], ["N", 0.5, 0.3333, 0.1295], ["N", 0.6667, 0.6667, 0.1295], ["N", 0.8333, 1.0, 0.1295], ["N", 0.6667, 0.1667, 0.1295], ["N", 0.8333, 0.5, 0.1295], ["N", 0.0, 0.8333, 0.1295], ["N", 1.0, 0.3333, 0.1295], ["Ga", 0.1667, 0.6667, 0.1729], ["Ga", 0.3333, 1.0, 0.1729], ["Ga", 0.1667, 0.1667, 0.1729], ["Ga", 0.3333, 0.5, 0.1729], ["Ga", 0.5, 0.8333, 0.1729], ["Ga", 0.5, 0.3333, 0.1729], ["Ga", 0.6667, 0.6667, 0.1729], ["Ga", 0.8333, 1.0, 0.1729], ["Ga", 0.6667, 0.1667, 0.1729], ["Ga", 0.8333, 0.5, 0.1729], ["Ga", 0.0, 0.8333, 0.1729], ["Ga", 1.0, 0.3333, 0.1729], ["N", 0.0, 0.5, 0.1871], ["N", 0.1667, 0.8333, 0.1871], ["N", 0.0, 0.0, 0.1871], ["N", 0.1667, 0.3333, 0.1871], ["N", 0.3333, 0.6667, 0.1871], ["N", 0.3333, 0.1667, 0.1871], ["N", 0.5, 0.5, 0.1871], ["N", 0.6667, 0.8333, 0.1871], ["N", 0.5, 0.0, 0.1871], ["N", 0.6667, 0.3333, 0.1871], ["N", 0.8333, 0.6667, 0.1871], ["N", 0.8333, 0.1667, 0.1871], ["Ga", 0.0, 0.5, 0.2306], ["Ga", 0.1667, 0.8333, 0.2306], ["Ga", 0.0, 0.0, 0.2306], ["Ga", 0.1667, 0.3333, 0.2306], ["Ga", 0.3333, 0.6667, 0.2306], ["Ga", 0.3333, 0.1667, 0.2306], ["Ga", 0.5, 0.5, 0.2306], ["Ga", 0.6667, 0.8333, 0.2306], ["Ga", 0.5, 0.0, 0.2306], ["Ga", 0.6667, 0.3333, 0.2306], ["Ga", 0.8333, 0.6667, 0.2306], ["Ga", 0.8333, 0.1667, 0.2306], ["N", 0.1667, 0.6667, 0.2448], ["N", 0.3333, 1.0, 0.2448], ["N", 0.1667, 0.1667, 0.2448], ["N", 0.3333, 0.5, 0.2448], ["N", 0.5, 0.8333, 0.2448], ["N", 0.5, 0.3333, 0.2448], ["N", 0.6667, 0.6667, 0.2448], ["N", 0.8333, 1.0, 0.2448], ["N", 0.6667, 0.1667, 0.2448], ["N", 0.8333, 0.5, 0.2448], ["N", 0.0, 0.8333, 0.2448], ["N", 1.0, 0.3333, 0.2448], ["H", 0.3333, 1.0, 0.2674], ["H", 0.1667, 0.1667, 0.2674], ["H", 0.3333, 0.5, 0.2674], ["H", 0.5, 0.8333, 0.2674], ["H", 0.6667, 0.6667, 0.2674], ["H", 0.6667, 0.1667, 0.2674], ["H", 0.8333, 0.5, 0.2674], ["H", 0.0, 0.8333, 0.2674], ["H", 1.0, 0.3333, 0.2674], ["N", 0.1722, 0.3357, 0.6669], ["O", 0.0898, 0.7142, 0.8059], ["Hf", 0.6823, 0.0135, 0.9387], ["Al", 0.6938, 0.2356, 0.8932], ["Hf", 0.3159, 0.9033, 0.8711], ["O", 0.1741, 0.5512, 0.7008], ["O", 0.1795, 0.2645, 0.7629], ["O", 0.6164, 0.2192, 0.8034], ["Al", 0.5967, 0.8823, 0.7465], ["O", 0.4345, 0.0846, 0.7121], ["O", 0.3029, 0.0285, 0.904], ["O", 0.8493, 0.2166, 0.8028], ["Al", 0.9764, 0.8518, 0.8778], ["O", 0.8857, 0.5539, 0.8462], ["Al", 0.4964, 0.8296, 0.8115], ["O", 0.381, 0.0982, 0.8482], ["O", 0.128, 0.9624, 0.7092], ["Hf", 0.6626, 0.1605, 0.6988], ["Hf", 0.4871, 0.3458, 0.6889], ["O", 0.0252, 0.1818, 0.916], ["O", 0.0171, 0.2488, 0.8499], ["O", 0.1457, 0.3622, 0.9607], ["O", 0.0512, 0.9906, 0.9612], ["O", 0.9492, 0.7954, 0.7573], ["O", 0.6454, 0.8522, 0.9627], ["Al", 0.0649, 0.6745, 0.8444], ["N", 0.441, 0.5818, 0.7131], ["Al", 0.1311, 0.1468, 0.6774], ["O", 0.3246, 0.6669, 0.9611], ["O", 0.9318, 0.0643, 0.7686], ["O", 0.2568, 0.5017, 0.9088], ["Al", 0.6845, 0.1366, 0.781], ["O", 0.9477, 0.4383, 0.9588], ["N", 0.4815, 0.9955, 0.954], ["N", 0.3616, 0.6761, 0.6604], ["O", 0.7605, 0.2766, 0.8563], ["O", 0.6414, 0.1941, 0.7461], ["O", 0.4272, 0.809, 0.7265], ["Al", 0.6112, 0.6339, 0.7903], ["Al", 0.977, 0.8047, 0.7177], ["N", 0.74, 0.9212, 0.9074], ["Al", 0.853, 0.8786, 0.7706], ["N", 0.3514, 0.201, 0.9507], ["O", 0.4336, 0.4853, 0.7882], ["Al", 0.7643, 0.8369, 0.8374], ["O", 0.8745, 0.8517, 0.8081], ["Hf", 0.1573, 0.0979, 0.9194], ["N", 0.6447, 0.3265, 0.6698], ["Al", 0.9727, 0.2861, 0.9407], ["O", 0.9959, 0.6515, 0.712], ["Al", 0.4713, 0.1752, 0.7472], ["Hf", 0.7667, 0.4144, 0.8146], ["O", 0.1082, 0.8351, 0.8601], ["Al", 0.6043, 0.9205, 0.8748], ["O", 0.684, 0.8549, 0.6627], ["Al", 0.3007, 0.5059, 0.9451], ["O", 0.1366, 0.4363, 0.8015], ["O", 0.2023, 0.8315, 0.6673], ["Al", 0.6585, 0.7311, 0.8993], ["Al", 0.3387, 0.5153, 0.6772], ["O", 0.1775, 0.816, 0.9604], ["O", 0.3082, 0.4964, 0.8526], ["Al", 0.3081, 0.6265, 0.7291], ["O", 0.325, 0.7893, 0.9057], ["Al", 0.3277, 0.8153, 0.9439], ["Hf", 0.0546, 0.2306, 0.8027], ["Al", 0.4332, 0.2417, 0.8742], ["O", 0.6698, 0.5209, 0.71], ["Al", 0.8977, 0.0607, 0.888], ["O", 0.8627, 0.6425, 0.6632], ["O", 0.3355, 0.6762, 0.8017], ["Al", 0.8331, 0.1819, 0.8417], ["Al", 0.1111, 0.6557, 0.6822], ["O", 0.9768, 0.0095, 0.6606], ["Al", 0.147, 0.6, 0.7904], ["O", 0.7345, 0.5746, 0.7962], ["O", 0.0066, 0.5008, 0.6609], ["N", 0.6655, 0.7541, 0.7573], ["O", 0.4725, 0.8958, 0.8459], ["Hf", 0.5103, 0.8347, 0.6835], ["Al", 0.9739, 0.4824, 0.7411], ["N", 0.555, 0.2785, 0.906], ["O", 0.0318, 0.869, 0.9143], ["Al", 0.3184, 0.512, 0.8139], ["O", 0.8348, 0.497, 0.9058], ["O", 0.8456, 0.3881, 0.709], ["Al", 0.8357, 0.4968, 0.9442], ["O", 0.4666, 0.4739, 0.6609], ["O", 0.2289, 0.2671, 0.8228], ["N", 0.3037, 0.158, 0.6683], ["O", 0.3942, 0.1937, 0.7823], ["O", 0.4469, 0.4866, 0.9581], ["O", 0.5123, 0.7313, 0.8823], ["Al", 0.3564, 0.324, 0.7676], ["Al", 0.2028, 0.3132, 0.8603], ["Al", 0.7962, 0.5006, 0.688], ["O", 0.999, 0.3285, 0.735], ["O", 0.4312, 0.3056, 0.7338], ["N", 0.5841, 0.9524, 0.7818], ["O", 0.6074, 0.554, 0.9107], ["Al", 0.8303, 0.9614, 0.6885], ["O", 0.0322, 0.0295, 0.8762], ["Al", 0.4683, 0.2143, 0.819], ["O", 0.8308, 0.193, 0.6665], ["Al", 0.2776, 0.9994, 0.6888], ["Hf", 0.7135, 0.5171, 0.8764], ["N", 0.6954, 0.9937, 0.7123], ["Al", 0.5195, 0.3919, 0.9368], ["Al", 0.027, 0.8246, 0.9503], ["O", 0.5933, 0.7352, 0.8196], ["O", 0.1664, 0.6003, 0.7524], ["O", 0.2113, 0.6756, 0.8585], ["N", 0.568, 0.3737, 0.8445], ["Al", 0.6406, 0.6591, 0.7206], ["O", 0.6634, 0.4009, 0.9603], ["O", 0.5753, 0.0442, 0.8954], ["Al", 0.44, 0.1161, 0.931], ["O", 0.853, 0.1452, 0.9643], ["O", 0.8191, 0.2263, 0.9156], ["Al", 0.9244, 0.6718, 0.7852], ["O", 0.0032, 0.1324, 0.7051], ["Hf", 0.0056, 0.3427, 0.6879], ["Al", 0.3201, 0.6269, 0.8809], ["N", 0.9107, 0.495, 0.7785], ["O", 0.5224, 0.0085, 0.6654], ["N", 0.7868, 0.7359, 0.8692], ["O", 0.8224, 0.8128, 0.7078], ["N", 0.7715, 0.0019, 0.8522], ["O", 0.2864, 0.2571, 0.8863], ["Al", 0.0265, 0.188, 0.7412], ["O", 0.8824, 0.6649, 0.9607]]}, "structure_after_r2scan": {"lattice_angstrom": [[9.567, 5.524, 0.0], [-9.567, 5.524, 0.0], [0.0, 0.0, 45.057]], "sites_fractional": [["Ga", 0.9995, 0.4999, 0.62], ["Ga", 0.1725, 0.8347, 0.6238], ["Ga", 0.9964, 0.9975, 0.6201], ["Ga", 0.1712, 0.336, 0.6231], ["Ga", 0.3382, 0.6694, 0.6207], ["Ga", 0.3329, 0.1677, 0.6252], ["Ga", 0.5009, 0.4992, 0.6197], ["Ga", 0.6705, 0.8343, 0.6214], ["Ga", 0.5061, 0.0033, 0.6228], ["Ga", 0.6662, 0.3329, 0.6267], ["Ga", 0.8368, 0.6621, 0.6239], ["Ga", 0.8343, 0.1694, 0.6237], ["N", 0.1684, 0.6692, 0.608], ["N", 0.3372, 0.0022, 0.6101], ["N", 0.1677, 0.1666, 0.6086], ["N", 0.3343, 0.4997, 0.6068], ["N", 0.5061, 0.839, 0.6074], ["N", 0.5007, 0.3299, 0.6089], ["N", 0.6714, 0.6673, 0.6088], ["N", 0.8328, 0.0038, 0.6076], ["N", 0.6696, 0.1705, 0.6095], ["N", 0.8299, 0.4938, 0.608], ["N", 0.0039, 0.8322, 0.6093], ["N", 0.0021, 0.3322, 0.6086], ["Ga", 0.167, 0.6676, 0.5648], ["Ga", 0.3339, 0.0006, 0.5659], ["Ga", 0.1678, 0.1675, 0.5654], ["Ga", 0.3327, 0.4995, 0.5643], ["Ga", 0.5011, 0.8348, 0.5647], ["Ga", 0.5004, 0.3318, 0.5656], ["Ga", 0.6679, 0.6671, 0.5652], ["Ga", 0.8329, 0.0012, 0.5647], ["Ga", 0.6674, 0.1681, 0.5659], ["Ga", 0.8314, 0.4983, 0.5653], ["Ga", 0.0006, 0.8324, 0.5655], ["Ga", 0.0003, 0.3325, 0.5652], ["N", 0.0, 0.5, 0.5509], ["N", 0.1667, 0.8333, 0.5509], ["N", 0.0, 0.0, 0.5509], ["N", 0.1667, 0.3333, 0.5509], ["N", 0.3333, 0.6667, 0.5509], ["N", 0.3333, 0.1667, 0.5509], ["N", 0.5, 0.5, 0.5509], ["N", 0.6667, 0.8333, 0.5509], ["N", 0.5, 0.0, 0.5509], ["N", 0.6667, 0.3333, 0.5509], ["N", 0.8333, 0.6667, 0.5509], ["N", 0.8333, 0.1667, 0.5509], ["Ga", 0.0, 0.5, 0.5074], ["Ga", 0.1667, 0.8333, 0.5074], ["Ga", 0.0, 0.0, 0.5074], ["Ga", 0.1667, 0.3333, 0.5074], ["Ga", 0.3333, 0.6667, 0.5074], ["Ga", 0.3333, 0.1667, 0.5074], ["Ga", 0.5, 0.5, 0.5074], ["Ga", 0.6667, 0.8333, 0.5074], ["Ga", 0.5, 0.0, 0.5074], ["Ga", 0.6667, 0.3333, 0.5074], ["Ga", 0.8333, 0.6667, 0.5074], ["Ga", 0.8333, 0.1667, 0.5074], ["N", 0.1667, 0.6667, 0.4932], ["N", 0.3333, 1.0, 0.4932], ["N", 0.1667, 0.1667, 0.4932], ["N", 0.3333, 0.5, 0.4932], ["N", 0.5, 0.8333, 0.4932], ["N", 0.5, 0.3333, 0.4932], ["N", 0.6667, 0.6667, 0.4932], ["N", 0.8333, 1.0, 0.4932], ["N", 0.6667, 0.1667, 0.4932], ["N", 0.8333, 0.5, 0.4932], ["N", 0.0, 0.8333, 0.4932], ["N", 1.0, 0.3333, 0.4932], ["Ga", 0.1667, 0.6667, 0.4498], ["Ga", 0.3333, 1.0, 0.4498], ["Ga", 0.1667, 0.1667, 0.4498], ["Ga", 0.3333, 0.5, 0.4498], ["Ga", 0.5, 0.8333, 0.4498], ["Ga", 0.5, 0.3333, 0.4498], ["Ga", 0.6667, 0.6667, 0.4498], ["Ga", 0.8333, 1.0, 0.4498], ["Ga", 0.6667, 0.1667, 0.4498], ["Ga", 0.8333, 0.5, 0.4498], ["Ga", 0.0, 0.8333, 0.4498], ["Ga", 1.0, 0.3333, 0.4498], ["N", 0.0, 0.5, 0.4356], ["N", 0.1667, 0.8333, 0.4356], ["N", 0.0, 0.0, 0.4356], ["N", 0.1667, 0.3333, 0.4356], ["N", 0.3333, 0.6667, 0.4356], ["N", 0.3333, 0.1667, 0.4356], ["N", 0.5, 0.5, 0.4356], ["N", 0.6667, 0.8333, 0.4356], ["N", 0.5, 0.0, 0.4356], ["N", 0.6667, 0.3333, 0.4356], ["N", 0.8333, 0.6667, 0.4356], ["N", 0.8333, 0.1667, 0.4356], ["Ga", 0.0, 0.5, 0.3921], ["Ga", 0.1667, 0.8333, 0.3921], ["Ga", 0.0, 0.0, 0.3921], ["Ga", 0.1667, 0.3333, 0.3921], ["Ga", 0.3333, 0.6667, 0.3921], ["Ga", 0.3333, 0.1667, 0.3921], ["Ga", 0.5, 0.5, 0.3921], ["Ga", 0.6667, 0.8333, 0.3921], ["Ga", 0.5, 0.0, 0.3921], ["Ga", 0.6667, 0.3333, 0.3921], ["Ga", 0.8333, 0.6667, 0.3921], ["Ga", 0.8333, 0.1667, 0.3921], ["N", 0.1667, 0.6667, 0.3779], ["N", 0.3333, 1.0, 0.3779], ["N", 0.1667, 0.1667, 0.3779], ["N", 0.3333, 0.5, 0.3779], ["N", 0.5, 0.8333, 0.3779], ["N", 0.5, 0.3333, 0.3779], ["N", 0.6667, 0.6667, 0.3779], ["N", 0.8333, 1.0, 0.3779], ["N", 0.6667, 0.1667, 0.3779], ["N", 0.8333, 0.5, 0.3779], ["N", 0.0, 0.8333, 0.3779], ["N", 1.0, 0.3333, 0.3779], ["H", 0.3333, 1.0, 0.3553], ["H", 0.1667, 0.1667, 0.3553], ["H", 0.3333, 0.5, 0.3553], ["H", 0.5, 0.8333, 0.3553], ["H", 0.6667, 0.6667, 0.3553], ["H", 0.6667, 0.1667, 0.3553], ["H", 0.8333, 0.5, 0.3553], ["H", 0.0, 0.8333, 0.3553], ["H", 1.0, 0.3333, 0.3553], ["Ga", 0.9953, 0.4911, 0.9995], ["Ga", 0.1715, 0.8322, 0.0025], ["Ga", 0.0038, 0.0024, 0.9999], ["Ga", 0.1622, 0.3345, 0.0012], ["Ga", 0.3335, 0.6689, 0.0024], ["Ga", 0.3315, 0.1721, 0.993], ["Ga", 0.4931, 0.4989, 0.9989], ["Ga", 0.6631, 0.8344, 0.0015], ["Ga", 0.4953, 0.0013, 0.997], ["Ga", 0.6621, 0.3381, 0.0001], ["Ga", 0.8336, 0.6635, 0.0013], ["Ga", 0.8336, 0.1627, 0.0038], ["N", 0.161, 0.6599, 0.0146], ["N", 0.3326, 0.0065, 0.0129], ["N", 0.1691, 0.1706, 0.013], ["N", 0.3311, 0.501, 0.0149], ["N", 0.4959, 0.8376, 0.0154], ["N", 0.4942, 0.3333, 0.0133], ["N", 0.6647, 0.6639, 0.0128], ["N", 0.8357, 0.9953, 0.0158], ["N", 0.6637, 0.1683, 0.0126], ["N", 0.8327, 0.4977, 0.0148], ["N", 0.001, 0.8321, 0.0142], ["N", 0.9976, 0.3318, 0.0162], ["Ga", 0.1654, 0.6651, 0.0579], ["Ga", 0.3346, 0.0028, 0.0565], ["Ga", 0.1683, 0.1673, 0.0566], ["Ga", 0.3334, 0.5, 0.0579], ["Ga", 0.4994, 0.8348, 0.0579], ["Ga", 0.4979, 0.3325, 0.0567], ["Ga", 0.6659, 0.6658, 0.0571], ["Ga", 0.8343, 0.9989, 0.0583], ["Ga", 0.665, 0.1665, 0.0569], ["Ga", 0.8335, 0.4993, 0.0578], ["Ga", 0.0001, 0.8335, 0.0577], ["Ga", 0.0004, 0.3339, 0.0586], ["N", 0.0, 0.5, 0.0718], ["N", 0.1667, 0.8333, 0.0718], ["N", 0.0, 0.0, 0.0718], ["N", 0.1667, 0.3333, 0.0718], ["N", 0.3333, 0.6667, 0.0718], ["N", 0.3333, 0.1667, 0.0718], ["N", 0.5, 0.5, 0.0718], ["N", 0.6667, 0.8333, 0.0718], ["N", 0.5, 0.0, 0.0718], ["N", 0.6667, 0.3333, 0.0718], ["N", 0.8333, 0.6667, 0.0718], ["N", 0.8333, 0.1667, 0.0718], ["Ga", 0.0, 0.5, 0.1153], ["Ga", 0.1667, 0.8333, 0.1153], ["Ga", 0.0, 0.0, 0.1153], ["Ga", 0.1667, 0.3333, 0.1153], ["Ga", 0.3333, 0.6667, 0.1153], ["Ga", 0.3333, 0.1667, 0.1153], ["Ga", 0.5, 0.5, 0.1153], ["Ga", 0.6667, 0.8333, 0.1153], ["Ga", 0.5, 0.0, 0.1153], ["Ga", 0.6667, 0.3333, 0.1153], ["Ga", 0.8333, 0.6667, 0.1153], ["Ga", 0.8333, 0.1667, 0.1153], ["N", 0.1667, 0.6667, 0.1295], ["N", 0.3333, 1.0, 0.1295], ["N", 0.1667, 0.1667, 0.1295], ["N", 0.3333, 0.5, 0.1295], ["N", 0.5, 0.8333, 0.1295], ["N", 0.5, 0.3333, 0.1295], ["N", 0.6667, 0.6667, 0.1295], ["N", 0.8333, 1.0, 0.1295], ["N", 0.6667, 0.1667, 0.1295], ["N", 0.8333, 0.5, 0.1295], ["N", 0.0, 0.8333, 0.1295], ["N", 1.0, 0.3333, 0.1295], ["Ga", 0.1667, 0.6667, 0.1729], ["Ga", 0.3333, 1.0, 0.1729], ["Ga", 0.1667, 0.1667, 0.1729], ["Ga", 0.3333, 0.5, 0.1729], ["Ga", 0.5, 0.8333, 0.1729], ["Ga", 0.5, 0.3333, 0.1729], ["Ga", 0.6667, 0.6667, 0.1729], ["Ga", 0.8333, 1.0, 0.1729], ["Ga", 0.6667, 0.1667, 0.1729], ["Ga", 0.8333, 0.5, 0.1729], ["Ga", 0.0, 0.8333, 0.1729], ["Ga", 1.0, 0.3333, 0.1729], ["N", 0.0, 0.5, 0.1871], ["N", 0.1667, 0.8333, 0.1871], ["N", 0.0, 0.0, 0.1871], ["N", 0.1667, 0.3333, 0.1871], ["N", 0.3333, 0.6667, 0.1871], ["N", 0.3333, 0.1667, 0.1871], ["N", 0.5, 0.5, 0.1871], ["N", 0.6667, 0.8333, 0.1871], ["N", 0.5, 0.0, 0.1871], ["N", 0.6667, 0.3333, 0.1871], ["N", 0.8333, 0.6667, 0.1871], ["N", 0.8333, 0.1667, 0.1871], ["Ga", 0.0, 0.5, 0.2306], ["Ga", 0.1667, 0.8333, 0.2306], ["Ga", 0.0, 0.0, 0.2306], ["Ga", 0.1667, 0.3333, 0.2306], ["Ga", 0.3333, 0.6667, 0.2306], ["Ga", 0.3333, 0.1667, 0.2306], ["Ga", 0.5, 0.5, 0.2306], ["Ga", 0.6667, 0.8333, 0.2306], ["Ga", 0.5, 0.0, 0.2306], ["Ga", 0.6667, 0.3333, 0.2306], ["Ga", 0.8333, 0.6667, 0.2306], ["Ga", 0.8333, 0.1667, 0.2306], ["N", 0.1667, 0.6667, 0.2448], ["N", 0.3333, 1.0, 0.2448], ["N", 0.1667, 0.1667, 0.2448], ["N", 0.3333, 0.5, 0.2448], ["N", 0.5, 0.8333, 0.2448], ["N", 0.5, 0.3333, 0.2448], ["N", 0.6667, 0.6667, 0.2448], ["N", 0.8333, 1.0, 0.2448], ["N", 0.6667, 0.1667, 0.2448], ["N", 0.8333, 0.5, 0.2448], ["N", 0.0, 0.8333, 0.2448], ["N", 1.0, 0.3333, 0.2448], ["H", 0.3333, 1.0, 0.2674], ["H", 0.1667, 0.1667, 0.2674], ["H", 0.3333, 0.5, 0.2674], ["H", 0.5, 0.8333, 0.2674], ["H", 0.6667, 0.6667, 0.2674], ["H", 0.6667, 0.1667, 0.2674], ["H", 0.8333, 0.5, 0.2674], ["H", 0.0, 0.8333, 0.2674], ["H", 1.0, 0.3333, 0.2674], ["N", 0.1796, 0.3374, 0.6664], ["O", 0.093, 0.7023, 0.8044], ["Hf", 0.6861, 0.0165, 0.9385], ["Al", 0.7014, 0.2414, 0.8933], ["Hf", 0.3183, 0.9027, 0.8703], ["O", 0.1798, 0.5507, 0.7011], ["O", 0.1901, 0.2648, 0.763], ["O", 0.6231, 0.2165, 0.8042], ["Al", 0.6047, 0.8824, 0.7472], ["O", 0.4411, 0.0783, 0.7123], ["O", 0.3052, 0.0274, 0.9035], ["O", 0.8575, 0.2106, 0.8027], ["Al", 0.9811, 0.8496, 0.8772], ["O", 0.8894, 0.5557, 0.8466], ["Al", 0.5063, 0.8286, 0.8121], ["O", 0.3838, 0.0974, 0.8479], ["O", 0.1363, 0.963, 0.71], ["Hf", 0.6704, 0.1622, 0.6992], ["Hf", 0.4986, 0.3543, 0.6889], ["O", 0.0292, 0.1818, 0.916], ["O", 0.0251, 0.2475, 0.8495], ["O", 0.1484, 0.3632, 0.9607], ["O", 0.0504, 0.9869, 0.9606], ["O", 0.9555, 0.7926, 0.7578], ["O", 0.6446, 0.8555, 0.9631], ["Al", 0.0681, 0.6732, 0.8434], ["N", 0.4451, 0.5745, 0.7137], ["Al", 0.1386, 0.1489, 0.6768], ["O", 0.3271, 0.6667, 0.9607], ["O", 0.9428, 0.0637, 0.7676], ["O", 0.2566, 0.5013, 0.9085], ["Al", 0.6919, 0.1362, 0.7814], ["O", 0.9502, 0.4385, 0.9588], ["N", 0.4817, 0.9946, 0.9538], ["N", 0.3678, 0.6777, 0.6609], ["O", 0.77, 0.2789, 0.8563], ["O", 0.6482, 0.1922, 0.7462], ["O", 0.4345, 0.8039, 0.7272], ["Al", 0.6192, 0.6356, 0.7906], ["Al", 0.9838, 0.8069, 0.7181], ["N", 0.7435, 0.9206, 0.9082], ["Al", 0.8631, 0.8795, 0.7718], ["N", 0.3541, 0.2003, 0.9503], ["O", 0.4452, 0.4843, 0.7877], ["Al", 0.7722, 0.8424, 0.8381], ["O", 0.8892, 0.8734, 0.8097], ["Hf", 0.1599, 0.0949, 0.9191], ["N", 0.6532, 0.3289, 0.6701], ["Al", 0.9768, 0.2865, 0.9405], ["O", 0.997, 0.6533, 0.7101], ["Al", 0.4774, 0.1714, 0.7468], ["Hf", 0.7686, 0.4134, 0.8152], ["O", 0.1118, 0.8355, 0.8582], ["Al", 0.6073, 0.9218, 0.8755], ["O", 0.6892, 0.8561, 0.6626], ["Al", 0.3028, 0.5056, 0.9447], ["O", 0.143, 0.4351, 0.8012], ["O", 0.2083, 0.8331, 0.6671], ["Al", 0.6622, 0.7319, 0.8996], ["Al", 0.3451, 0.5161, 0.6773], ["O", 0.1789, 0.8147, 0.9603], ["O", 0.314, 0.5, 0.8532], ["Al", 0.3131, 0.6225, 0.7296], ["O", 0.3266, 0.7886, 0.9052], ["Al", 0.3291, 0.8145, 0.9434], ["Hf", 0.0609, 0.2286, 0.8025], ["Al", 0.4367, 0.2415, 0.8738], ["O", 0.6794, 0.5231, 0.7105], ["Al", 0.9002, 0.058, 0.8886], ["O", 0.861, 0.6407, 0.6623], ["O", 0.3509, 0.6706, 0.8017], ["Al", 0.8407, 0.1823, 0.8419], ["Al", 0.1198, 0.6574, 0.6825], ["O", 0.9827, 0.0108, 0.6604], ["Al", 0.1726, 0.6053, 0.7911], ["O", 0.7464, 0.5828, 0.7971], ["O", 0.0136, 0.5031, 0.661], ["N", 0.6745, 0.7556, 0.7578], ["O", 0.4765, 0.8947, 0.846], ["Hf", 0.5168, 0.8373, 0.6839], ["Al", 0.9757, 0.4675, 0.7429], ["N", 0.5571, 0.2785, 0.9056], ["O", 0.0369, 0.8625, 0.9136], ["Al", 0.3238, 0.4968, 0.8143], ["O", 0.8327, 0.4875, 0.9057], ["O", 0.855, 0.3879, 0.7095], ["Al", 0.8366, 0.4938, 0.944], ["O", 0.4738, 0.477, 0.6604], ["O", 0.2444, 0.2845, 0.8227], ["N", 0.3113, 0.1597, 0.6683], ["O", 0.4024, 0.1929, 0.7818], ["O", 0.4479, 0.4849, 0.9579], ["O", 0.5154, 0.7324, 0.883], ["Al", 0.3673, 0.3246, 0.7669], ["Al", 0.2087, 0.3183, 0.8611], ["Al", 0.8107, 0.5075, 0.6887], ["O", 0.0082, 0.3245, 0.735], ["O", 0.4382, 0.3017, 0.7331], ["N", 0.5889, 0.9517, 0.7822], ["O", 0.6114, 0.5547, 0.9109], ["Al", 0.8366, 0.9616, 0.6885], ["O", 0.0346, 0.0266, 0.8768], ["Al", 0.4735, 0.2125, 0.8187], ["O", 0.8393, 0.1948, 0.6663], ["Al", 0.2841, 0.0011, 0.6891], ["Hf", 0.7159, 0.517, 0.8763], ["N", 0.7017, 0.9929, 0.7123], ["Al", 0.5212, 0.3901, 0.9364], ["Al", 0.0281, 0.8216, 0.9498], ["O", 0.6046, 0.7377, 0.82], ["O", 0.1685, 0.5954, 0.7529], ["O", 0.2146, 0.6754, 0.8576], ["N", 0.5719, 0.3735, 0.8442], ["Al", 0.649, 0.6606, 0.7213], ["O", 0.6648, 0.3981, 0.9601], ["O", 0.5809, 0.0472, 0.8958], ["Al", 0.4426, 0.1152, 0.9301], ["O", 0.8576, 0.1465, 0.9643], ["O", 0.8232, 0.2274, 0.916], ["Al", 0.9291, 0.6588, 0.7831], ["O", 0.0126, 0.1341, 0.7046], ["Hf", 0.0137, 0.3436, 0.6881], ["Al", 0.3236, 0.6293, 0.8809], ["N", 0.8964, 0.4785, 0.7774], ["O", 0.5305, 0.0091, 0.6651], ["N", 0.7901, 0.7359, 0.8696], ["O", 0.8297, 0.8143, 0.7079], ["N", 0.7751, 0.0035, 0.8534], ["O", 0.2901, 0.2566, 0.886], ["Al", 0.0392, 0.1866, 0.7408], ["O", 0.8831, 0.6625, 0.9604]]}, "definitions": "The barrier for holes is the channel's valence edge less the insulator's, and that for electrons is the insulator's conduction edge less the channel's. By our own rule, the glass's valence edge passes over one filled level for every 20 anions, which in oxides usually puts it 0.2 to 0.7 eV under the highest, and with nitrogen can put it further. Its conduction edge passes over up to as many empty levels that are spread over fewer than ten atoms.", "run_times": ["r²SCAN and HSE06 on the channel's crystal (4 atoms): 11 s on 16 vCPUs (Intel Xeon).", "melt, quench and vibrations of the glass with PET-MAD, 6 runs (123 atoms): 2,396 to 3,025 s each on 4 vCPUs (AMD EPYC).", "r²SCAN relaxation of the glass in the DFT code, 6 runs (123 atoms): 190 to 722 s each on 16 vCPUs (Intel Xeon).", "levels of the glass in the DFT code, once with HSE06 and twice with dielectric-dependent PBE0, 6 runs (123 atoms): 408 to 781 s each on 16 vCPUs (Intel Xeon).", "melt and quench of the insulator on the channel with PET-MAD, 10 runs (299 atoms): 729 to 2,832 s each on 16 vCPUs (AMD EPYC, Intel Xeon).", "r²SCAN relaxation of the stack in the DFT code, 10 runs (389 atoms): 439 to 1,139 s each on 16 vCPUs (AMD EPYC, Intel Xeon)."]}